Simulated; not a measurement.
{"formula": "Cr2As", "space_group": "P-62m", "property": "magnetic ground state among collinear orders", "method": {"name": "r²SCAN", "program": "dft", "known_error": "On metals of V to Ni other than oxides and halides in our tests, it told rightly whether a magnet has a net moment or is an antiferromagnet in 82 of 96, made strong magnets' net moments 14% too large on average, and gave moments to 13 of 22 that have no magnetic order. Its competing phases and elements may have used one too. Put on one zero, their energies agreed within 0.13 meV per atom in nine of ten, but about one magnetic run in fifty ended in another state."}, "notes": ["The moments are spins alone, and a site's is that within a sphere whose radius is about 0.4 of its atom's shortest bond.", "A label such as Cr1 counts that element's sites, in the structure's order.", "The polarisation is averaged over about 0.1 eV.", "Moments that are too large can reverse the polarisation's sign, as they do in iron.", "A real form can lie above another if it is made at high pressure or temperature. DFT can also misrank two forms, as r²SCAN puts rutile above anatase, and hcp Co above bcc.", "r²SCAN puts the magnetic metals Cr, Fe and Co too low in energy beside many of their compounds, so one that has been made can seem unstable, most of all where that element is among its competing phases.", "In our tests r²SCAN made most magnetic metals' net moments too large, a few by over half. A weak moment can be several times too large, and even a large one may not be real.", "r²SCAN's large moments on Cr made several metals' volumes over 5% too large in our tests."], "caution": "Some of these results are doubtful; see the notes after them.", "values": {"magnetic_order": "ferrimagnetic", "kind_of_order_is_decided_in_this_method": true, "net_moment_μB_per_formula_unit": 0.81, "magnetisation_T": 0.21, "site_moments_μB": {"Cr1": 3.46, "Cr2": -2.66, "As1": 0.07, "As2": -0.03}, "spin_polarisation_at_fermi_level_percent": 43, "list_of_orders": [{"order": "the ground state's order (spins opposed in none of the Cr2–Cr2 pairs at 2.82 Å and all of the Cr1–Cr2 pairs at 2.95 Å)", "energy_meV_per_magnetic_atom": -337}, {"order": "spins opposed in none of the Cr2–Cr2 pairs at 2.82 Å and 7/9 of the Cr1–Cr2 pairs at 2.95 Å", "energy_meV_per_magnetic_atom": -286}, {"order": "spins opposed in 2/3 of the Cr2–Cr2 pairs at 2.82 Å and 4/9 of the Cr1–Cr2 pairs at 2.95 Å", "energy_meV_per_magnetic_atom": -208}, {"order": "parallel spins", "energy_meV_per_magnetic_atom": 0}]}, "structure": {"cell": {"a": 6.504, "c": 3.744}, "sites": [["Cr", "3f", 0.4007, 0, 0], ["Cr", "3g", 0.7495, 0, 0.5], ["As", "1a", 0, 0, 0], ["As", "2d", "1/3", "2/3", 0.5]], "relaxed_in": "r²SCAN", "starting_structure": "a calculated one from the Materials Project"}, "ground_state": {"method": "r²SCAN", "program": "dft", "energy_above_hull_meV_per_atom": 89}, "notes_on_the_results": {"notes": ["By their coarse meshes of k-points, the list's energies can be several meV off.", "Another structure of this formula, a measured one (COD 9008330) in space group P4/nmm, lies 16 meV per atom below the crystal.", "Spins are parallel out to 2.82 Å, and opposed in all of the Cr1–Cr2 pairs at 2.95 Å and in none of the Cr1–Cr1 pairs at 3.44 Å.", "This is the lowest state found from 29 collinear starts. The list's distances and energies, per Cr, are from rougher runs with fewer k-points, on one structure close to the final one. With the two compared states relaxed and with the full k-points, this state lies 309 meV per Cr below parallel spins. The list leaves out further states, from −207 up."]}}